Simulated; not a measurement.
{"formula": "ScAg", "space_group": "Pm-3m", "property": "Raman spectrum", "method": {"name": "harmonic modes at Γ, from force constants by perturbation theory in r²SCAN", "program": "The DFT code, with our own scripts for the modes and their symmetries", "known_error": "In our tests on 8 metals, half of 23 measured Raman lines were met within 2.1%, but three were 13 to 15% off."}, "notes": ["The k-points can move a metal's low modes far: in our tests a denser mesh raised one by half in one metal, and made a large imaginary one real in another."], "structure": {"cell": {"a": 3.415}, "sites": [["Sc", "1a", 0, 0, 0], ["Ag", "1b", 0.5, 0.5, 0.5]], "relaxed_in": "r²SCAN", "starting_structure": "a measured one from the Crystallography Open Database"}, "values": {"lines_allowed_by_symmetry": 0, "strongest_line_cm-1": null, "strongest_line_percent_of_area": null, "strongest_line_efficiency_1e-9_per_cm_per_sr": 0, "total_efficiency_1e-9_per_cm_per_sr": 0, "lines": [], "optical_modes_by_where_symmetry_allows_them": {"infrared": "T1u"}}, "ground_state": {"method": "r²SCAN", "program": "dft", "energy_above_hull_meV_per_atom": 0, "magnetic_order": "none"}, "notes_on_the_results": {"notes": ["There is no first-order Raman line. Weaker scattering by pairs of phonons isn't calculated.", "A separate calculation of its harmonic spectrum, by frozen waves, found no imaginary mode at its own wavevectors."]}, "run_times": {"this_property": ["r²SCAN DFPT Γ-point phonons with their ground state (2 atoms, 5,324 k-points): 37 s on 16 vCPUs (AMD EPYC)."]}}